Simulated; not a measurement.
{"formula": "Mg2MnNb2O8", "space_group": "C2/c", "property": "band gap and magnetic moments under pressure", "method": {"name": "r²SCAN+U (U = 1.7 eV on Mn), from cells of slightly less and more volume with the shape and atoms relaxed, at 0 K", "program": "dft", "known_error": "In our tests of r²SCAN on nine mostly stiff crystals without moments, the gap's dE/d ln V was on average 1.0 eV from the measured one and its dE/dP 7 meV per GPa, though a soft crystal's error per GPa can be many times that, and those tests say nothing of a magnet's slopes."}, "notes": ["The remaining notes are on the crystal's structure and ground state.", "In our tests on oxides of divalent Mn or Ni, the gap in r²SCAN with a U was mostly too narrow, by up to 1.8 eV.", "r²SCAN+U can choose the wrong magnetic order, or give one to a crystal that really has none."], "values": {"gap_slope_with_pressure_meV_per_GPa": -39.3, "gap_slope_with_log_volume_eV": 5.56, "least_direct_gap_slope_with_log_volume_eV": 5.54, "log_moment_slope_with_log_volume": 0.12, "hydrostatic_bulk_modulus_GPa": 141}, "structure": {"cell": {"a": 19.225, "b": 5.977, "c": 5.154, "beta": 90.16}, "sites": [["Mg", "8f", 0.2295, 0.14, 0.2531], ["Mn", "4e", 0, 0.1639, 0.25], ["Nb", "8f", 0.1178, 0.3303, 0.759], ["O", "8f", 0.0609, 0.125, 0.9082], ["O", "8f", 0.0729, 0.3944, 0.4275], ["O", "8f", 0.1885, 0.3945, 0.0439], ["O", "8f", 0.1916, 0.1456, 0.6154]], "relaxed_in": "r²SCAN+U (U = 1.7 eV on Mn)", "starting_structure": "a calculated one from the Materials Project"}, "ground_state": {"method": "r²SCAN+U", "program": "dft", "energy_above_hull_meV_per_atom": 4, "band_gap_eV": 2.89, "magnetic_order": "antiferromagnetic"}, "notes_on_the_results": {"notes": ["With 2% less and more volume (steps of 0.02 in ln V), and the shape and atoms relaxed, in the same magnetic order, the pressure changes by +2.96 and −2.70 GPa, which is a bulk modulus of 141 GPa. Each 1% of volume changes a by 0.37%, b by 0.35% and c by 0.28%, and the angles too.", "The r²SCAN+U gap changes by −112 meV when squeezed and by +111 meV when stretched, so dE/d ln V is 5.56 eV and dE/dP is −39.3 meV per GPa.", "The least direct gap changes by −111 meV when squeezed and by +110 meV when stretched, so its dE/d ln V is 5.54 eV and its dE/dP is −39.2 meV per GPa.", "The integral of the spin density's size, which is 0.38 μB per atom, changes by −0.26% when squeezed and by +0.24% when stretched, so d ln m/d ln V is 0.12."]}, "run_times": {"this_property": ["r²SCAN+U relaxation in a fixed cell, 7 runs (26 atoms, 128 k-points, spin-polarised): from 73 s (5 steps) to 2.0 min (6 steps) on 16 vCPUs (AMD EPYC), summing to 11 min.", "r²SCAN+U single point with band energies, 3 runs (26 atoms, 128 k-points, spin-polarised): from 36 s (bands at 32 k-points) to 45 s (bands at 58 k-points) on 16 vCPUs (AMD EPYC), summing to 2.1 min.", "Together these used 3.5 vCPU-hours."]}}